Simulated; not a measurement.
{"material": "amorphous Ta₅₁Al₄₉ oxide", "nominal_atomic_percent": {"Al": 16.28, "O": 66.78, "Ta": 16.94}, "how_its_cells_were_made": "The learned potential PET-MAD-S 1.6 cooled 6 melts of about 102 atoms (starting temperature 3900 to 4300 K) at 85 to 94 K/ps, with its pressure corrected to DFT's, to 45% of their starting temperature, and then to 300 K in a few ps. VASP, in r²SCAN+rVV10 without spin, then relaxed each glass's atoms and volume at 0 K. Springs kept the hot anions from pairing. So fast a quench leaves more disorder than a real glass has, and the composition may really crystallise or unmix.", "cell": "Number 6 of 6. One cell's values scatter about the glass's.", "atoms_in_the_cell": {"Al": 17, "O": 68, "Ta": 17}, "structure": {"method": "A learned potential's quench, last relaxed in r²SCAN+rVV10 by our DFT code.", "cubic_cell_side_angstrom": 11.031, "positions_angstrom": {"Al": [[1.46, 3.95, 8.82], [5.96, 2.82, 8.91], [8.9, 3.98, 2.78], [6.12, 7.48, 3.04], [1.07, 5.82, 4.77], [10.13, 1.92, 10.43], [5.66, 9.08, 6.77], [7.28, 1.94, 0.73], [9.1, 5.0, 10.64], [4.06, 7.85, 9.5], [1.86, 10.62, 2.98], [8.1, 7.84, 5.77], [2.37, 6.47, 7.32], [4.08, 0.53, 5.2], [5.22, 6.59, 5.54], [8.52, 6.68, 1.46], [7.95, 10.75, 10.07]], "O": [[10.28, 2.95, 3.01], [1.53, 4.81, 10.38], [6.79, 7.23, 4.65], [6.29, 10.66, 10.59], [2.8, 10.25, 4.57], [1.52, 7.08, 1.61], [6.14, 2.9, 10.76], [0.8, 6.19, 6.48], [5.46, 3.71, 2.75], [8.83, 6.37, 6.44], [4.74, 1.52, 8.96], [10.63, 6.12, 3.91], [0.35, 1.69, 0.7], [3.01, 7.05, 10.79], [4.48, 6.99, 3.53], [0.61, 8.7, 10.55], [9.32, 5.17, 1.61], [4.28, 5.01, 0.75], [1.67, 7.47, 4.37], [7.67, 3.33, 1.66], [6.77, 0.78, 1.89], [6.79, 6.28, 1.94], [7.38, 9.33, 6.43], [10.65, 0.93, 9.04], [9.58, 8.56, 5.05], [10.01, 3.58, 10.5], [10.92, 6.7, 8.85], [1.53, 4.56, 2.27], [5.06, 9.42, 8.41], [7.82, 4.17, 4.17], [5.34, 4.71, 5.51], [4.3, 2.43, 5.28], [2.22, 2.67, 6.9], [8.13, 7.68, 8.88], [3.17, 9.19, 2.37], [1.63, 1.34, 3.28], [2.02, 4.31, 4.78], [9.1, 0.49, 6.03], [2.94, 7.76, 8.21], [0.66, 0.23, 6.71], [3.78, 9.24, 10.64], [10.26, 9.14, 7.99], [5.93, 4.5, 8.45], [9.4, 6.8, 10.96], [6.06, 7.06, 7.11], [5.97, 9.07, 2.35], [2.59, 0.03, 9.41], [6.93, 1.67, 4.89], [0.51, 9.51, 3.06], [1.78, 10.65, 1.07], [8.13, 10.98, 8.34], [8.53, 1.24, 10.77], [7.28, 5.29, 10.76], [6.87, 2.04, 7.59], [5.55, 7.0, 9.78], [4.6, 0.43, 3.43], [9.04, 8.0, 2.43], [3.48, 6.08, 5.96], [2.66, 2.66, 1.06], [3.33, 0.32, 6.83], [2.74, 4.79, 7.88], [4.51, 8.41, 5.61], [9.06, 9.6, 10.67], [5.53, 10.82, 6.02], [4.12, 0.57, 0.49], [8.67, 5.16, 8.81], [11.01, 3.99, 7.86], [1.84, 2.33, 9.44]], "Ta": [[2.39, 5.49, 0.79], [10.01, 10.91, 7.58], [2.08, 8.63, 0.6], [4.63, 10.8, 9.63], [6.18, 3.35, 4.43], [2.23, 1.21, 0.03], [10.13, 5.63, 7.59], [7.24, 0.59, 6.47], [9.81, 8.2, 9.69], [10.5, 8.02, 3.59], [5.28, 10.76, 1.9], [3.34, 4.02, 6.03], [6.07, 4.54, 1.02], [0.93, 2.74, 2.3], [1.98, 1.03, 7.76], [6.81, 6.19, 8.71], [3.26, 8.38, 4.15]]}}, "density": {"method": "The volume that VASP's r²SCAN+rVV10 gave after the learned potential's quench.", "known_error": "It was 4% from the measured density (root mean square) in 45 oxide glasses and dense films.", "g_per_cm3": 5.72}, "thermal_conductivity": {"method": "Calculated by the harmonic theory of Allen and Feldman, in r²SCAN+rVV10 without spin, by our plane-wave PAW DFT code. That relaxed the cell's atoms again at its volume, to 0.003 eV/Å, and found its force constants by perturbation theory, at 500 eV and Γ. They were interpolated to 4×4×4 wavevectors, with the long-ranged forces of the Born charges. A mode's diffusivity sums its couplings to the others by the heat flux, and we gave that sum's delta function a Gaussian's standard deviation of 1.2 meV, which is four spacings of the lower half of the modes. The modes have Bose–Einstein statistics, and the structure is frozen at every temperature. Anharmonicity, the long free paths of sound waves, any electrons' heat and a film's interfaces are left out.", "known_error": "It usually reads low, and it failed its check on films. For about 55 bulk oxide glasses at room temperature, it gave a median 0.8 of the measured value, and 0.65 to 1.1 for eight in ten. About a quarter of those were measured as diffusivities, which we multiplied by our own heat capacities. For 19 oxide and nitride films the median was 0.8 too, but that range was 0.5 to 1.6, and it predicted the changes between one laboratory's films no better than assuming none. In–Zn and In–Ga–Zn oxides read 0.45 to 0.75, and no oxide of Hf or Zr could be checked. Other temperatures are nearly unchecked, and the cold values can be much lower still, as Si₃N₄'s was at 100 K.", "at_300_k_w_per_m_k": 0.728, "along_x_y_and_z_at_300_k_w_per_m_k": [0.698, 0.778, 0.708], "by_temperature_w_per_m_k": {"100 K": 0.35, "150 K": 0.489, "200 K": 0.592, "250 K": 0.67, "300 K": 0.728, "400 K": 0.806, "500 K": 0.852, "600 K": 0.881}}, "dielectric_response": {"method": "Perturbation theory in r²SCAN+rVV10 by our DFT code, on a shifted 2×2×2 mesh, with the ions' part from the harmonic modes at Γ. One soft mode can dominate that part in a cell.", "known_error": "These weren't themselves checked against measurements. In 356 oxide cells both constants were a median 2% above those of a method in VASP, whose static constant erred by about 25% against measured oxides. That one was 1.6 to 1.8 times too high for five of nine films with much La or Zr, and only 0.4 to 0.6 of the four highest measured constants, those of Nb₂O₅, SrTa₂O₆, LaLuO₃ and a bismuth borate.", "electronic_dielectric_constant": 3.46, "static_dielectric_constant": 12.3, "mean_born_charges_e": {"Al": 3.07, "O": -2.11, "Ta": 5.37}}, "run_times": ["r²SCAN+rVV10 relaxation, perturbation theory with a field and Allen–Feldman sums in our DFT code (102 atoms): 491 s on 16 vCPUs (AMD EPYC)."]}